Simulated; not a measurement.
{"formula": "MnAu2F8", "space_group": "P2_1/c", "property": "relaxed structure and formation energy", "method": {"name": "r²SCAN+U (U = 1.7 eV on Mn)", "program": "our DFT code", "known_error": "On oxides and halides with a U in our tests, it missed measured formation enthalpies by 0.03 eV per atom and volumes by 1% on average. Its competing phases and elements may have used any of our builds. Put on one zero, their energies agreed within 0.13 meV per atom in nine of ten, but about one magnetic run in fifty ended in another state."}, "notes": ["A learned potential took the relaxation's first steps, and DFT finished it. No distortion of lower symmetry was looked for, except any that an order of spins or orbitals brings, so the crystal may be unstable against one.", "The values with spin–orbit coupling rest on a further run, with no atom moved and the spins started along c. All the others leave it out. In our tests on six compounds, our DFT code and VASP differed by 0.01 eV per atom on average in the coupling's effect on the formation energy.", "The hull is built from a list of measured and predicted phases of these elements, in the same method. Most of those were relaxed by a learned potential and then loosely by DFT, which in a few left the potential's cell as it was.", "The energies of the metals with a U, and of O₂, F₂ and Cl₂, each have a shift that is fitted to measured formation enthalpies.", "In our tests on fluorides of Cr and Co, the method favoured the metal's higher valence by about 0.2 eV per metal atom, which bears on the energy above the hull.", "A label such as F1 counts that element's sites, in the structure's order.", "The formation energy is relative to Mn's fitted energy, fcc Au and F₂'s fitted energy.", "Our list of phases has no other structure of this formula, so none was compared.", "Its gap is called direct or indirect in the zone of the magnetic cell, which is twice as large as the crystal's primitive cell and folds its bands.", "In our tests on five chlorides and bromides, the gap in r²SCAN with a U was up to 1.5 eV too narrow. We have tested no fluoride, whose gap may be several eV too narrow.", "r²SCAN+U can choose the wrong magnetic order, or give one to a crystal that really has none."], "values": {"formation_energy_eV_per_atom": -1.712, "energy_above_hull_meV_per_atom": 14, "band_gap_eV": 1.51, "gap_is_direct": true, "least_direct_gap_eV": 1.51, "density_g_per_cm3": 6.15, "volume_Å3_per_atom": 14.74, "magnetic_order": "antiferromagnetic", "kind_of_order_is_decided_in_this_method": true, "net_moment_μB_per_formula_unit": 0.0, "formation_energy_with_spin_orbit_eV_per_atom": -1.733, "band_gap_with_spin_orbit_eV": 1.56, "dimensions_of_bonding": 3, "is_polar": false, "nearest_neighbours_Å": {"Au–F": 1.91, "Mn–F": 2.08}, "neighbours": {"Mn": "6 F (2 at 2.08, 2 at 2.10 and 2 at 2.11 Å) [MnF₆ octahedron, angles 81 to 99°]", "Au": "4 F (1 at 1.91, 2 at 1.95 and 1 at 1.96 Å) [AuF₄ square]", "F1": "1 Au at 1.95 Å and 1 Mn at 2.11 Å (Au–F–Mn 135°)", "F2": "1 Au at 1.96 Å and 1 Mn at 2.08 Å (Au–F–Mn 126°)", "F3": "1 Au at 1.95 Å and 1 Mn at 2.10 Å (Au–F–Mn 138°)", "F4": "1 Au at 1.91 Å"}, "shortest_distances_of_other_pairs_Å": {"Mn–Au": 3.6, "Au–Au": 3.92}, "lowest_mixture_of_other_formulas": [{"formula": "Au3F8", "space_group": "P2_1/c", "share_of_atoms": 0.625, "formation_energy_eV_per_atom": -1.147, "structure_is_from": "the Materials Project"}, {"formula": "MnF3", "space_group": "C2/c", "share_of_atoms": 0.364, "formation_energy_eV_per_atom": -2.774, "structure_is_from": "the Materials Project"}, {"formula": "Au", "share_of_atoms": 0.011}], "energy_above_that_mixture_meV_per_atom": 14}, "structure": {"cell": {"a": 5.644, "b": 5.527, "c": 11.07, "beta": 110.07}, "sites": [["Mn", "2a", 0, 0, 0], ["Au", "4e", 0.3681, 0.2008, 0.3358], ["F", "4e", 0.0715, 0.1012, 0.1928], ["F", "4e", 0.1732, 0.2004, 0.4524], ["F", "4e", 0.3325, 0.6963, 0.5238], ["F", "4e", 0.4417, 0.6974, 0.2777]], "relaxed_in": "r²SCAN+U (U = 1.7 eV on Mn)", "before_relaxation": {"source": "a guess, made by putting other elements into another crystal's structure, and relaxing or resizing it with learned potentials", "space_group": "P2_1/c", "cell": {"a": 5.703, "b": 5.71, "c": 11.182, "beta": 110}, "sites": [["Mn", "2a", 0, 0, 0], ["Au", "4e", 0.3762, 0.2165, 0.327], ["F", "4e", 0.0826, 0.1241, 0.1816], ["F", "4e", 0.1716, 0.2309, 0.4389], ["F", "4e", 0.3268, 0.6784, 0.533], ["F", "4e", 0.4248, 0.708, 0.2822]]}}, "notes_on_the_results": {"notes": ["Through its 6 F, Mn shares corners with 6 Au. Through its 4 F, Au shares corners with 3 Mn.", "Occupations of the d shells' natural orbitals, out of 1 for each spin, with U = 1.7 eV on Mn: Mn, majority 1.00 × 2, 0.99, 0.96 × 2 and minority 0.07 × 2, 0.03, 0.02 × 2."]}, "run_times": {"relaxation_and_ground_state": ["The learned potential PET-OMat, first guess at the structure, which DFT may not use (22 atoms): 13 s on 4 vCPUs (AMD EPYC).", "Our DFT code, r²SCAN+U single point, 11 runs (spin-polarised): from 10 s (22 atoms, 36 k-points) to 37 s (44 atoms, 72 k-points) on 16 vCPUs (AMD EPYC), summing to 3.9 min.", "Our DFT code, r²SCAN+U single point, 4 runs (22 atoms, 24 k-points, spin-polarised, light settings): 17 to 24 s each on 4 vCPUs, summing to 76 s.", "Our DFT code, r²SCAN+U relaxation (22 atoms, 36 k-points, spin-polarised, 8 steps): 31 s on 16 vCPUs (AMD EPYC).", "Our DFT code, r²SCAN+U single point with band energies, 3 runs (44 atoms, spin-polarised): from 22 s (12 k-points, bands at 11 k-points) to 73 s (72 k-points, bands at 46 k-points) on 16 vCPUs (AMD EPYC), summing to 2.4 min.", "Our DFT code, r²SCAN+U+SOC single point with band energies (44 atoms, 12 k-points, bands at 11 k-points): 8.0 min on 16 vCPUs (AMD EPYC).", "Together these used 4.0 vCPU-hours."]}}